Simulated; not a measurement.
{"formula": "NbCuP2", "space_group": "Pnma", "property": "plasma frequency and Fermi velocity", "method": {"name": "r²SCAN", "program": "The DFT code and BoltzTraP2 26.3.1", "known_error": "In our tests on 28 metals, its plasma frequencies missed the measured ones by 13% in the median and were mostly too high, most of all in the magnets Fe and FeSn, at 1.7 and 2.6 times the measured."}, "notes": ["BoltzTraP2 interpolated the bands from 411 irreducible k-points. The sums over the Fermi surface are at 300 K, without spin–orbit coupling. The plasma frequency is Drude's, unscreened. All electrons are taken to have one mean free path λ, which isn't calculated. Correlations that make electrons heavier are left out."], "values": {"plasma_frequency_eV": 3.14, "rms_fermi_velocity_1e5_m_per_s": 3.97, "resistivity_times_mean_free_path_1e-16_ohm_m2": 20.9, "lowest_plasma_frequency_eV": 2.96, "highest_plasma_frequency_eV": 3.42, "resistivity_times_mean_free_path_along_best_axis_1e-16_ohm_m2": 17.5, "resistivity_times_mean_free_path_along_worst_axis_1e-16_ohm_m2": 24.1}, "structure": {"cell": {"a": 5.628, "b": 3.369, "c": 12.213}, "sites": [["Nb", "4c", 0.0111, 0.25, 0.1687], ["Cu", "4c", 0.0305, 0.25, 0.4127], ["P", "4c", 0.1498, 0.25, 0.6959], ["P", "4c", 0.1803, 0.25, 0.9665]], "relaxed_in": "r²SCAN", "starting_structure": "a calculated one from the Alexandria database"}, "ground_state": {"method": "r²SCAN", "program": "dft", "energy_above_hull_meV_per_atom": 91, "magnetic_order": "none"}, "notes_on_the_results": {"notes": ["The plasma frequency is 3.42 eV along b, 3.03 along a and 2.96 along c, with a root mean square of 3.14. On their own k-mesh, these sums have 0.35 states per eV and atom at the Fermi level.", "The resistivity times λ is 17.5 × 10⁻¹⁶ Ω m² along b, 22.2 along a and 24.1 along c, with a harmonic mean of 20.9."]}, "run_times": {"this_property": ["r²SCAN single point with band energies, 5 runs (16 atoms, 216 k-points): from 14 s (bands at 70 k-points) to 24 s (bands at 320 k-points) on 16 vCPUs, summing to 97 s.", "BoltzTraP2, band interpolation and Boltzmann transport, 3 runs (16 atoms): from 3 s (7 bands, 70 irreducible k-points) to 5 s (8 bands, 411 irreducible k-points) on 4 vCPUs (AMD EPYC), summing to 11 s.", "Together these used 27 vCPU-minutes."]}}